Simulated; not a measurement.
{"formula": "YCuSe2", "space_group": "C2/m", "property": "point defect", "of": {"defect": "Mg on Y's site"}, "method": {"name": "HSE06 supercell at one k-point, with the atoms held where r²SCAN left them after a search in PBEsol, and corrected for its size", "program": "VASP 6.6.1, with our DFT code for the band gap and the permittivities, and pydefect 0.10.1 for the correction"}, "notes": ["Charges from +1 to −1 were calculated, in a supercell of 48 atoms whose images lie 9.6 Å apart. There, at one mean-value k-point, away from Γ, VASP relaxed eight defect structures with PBEsol, and then, with r²SCAN, the best at each charge that the defect held. A relaxation stops, often at its first step in the second functional, once it is predicted to gain under 4 meV more in the first or 8 meV in the second, and that gain is counted. One that runs out of steps may have up to 50 meV left. The size correction (after Kumagai and Oba) uses a static permittivity of 11.2 to 15.9 by axis.", "Only the nearest neighbours are listed, so longer bonds may be left out.", "A shallow level's depth isn't the hybrid's own, since the model takes its mass and permittivity from the study in r²SCAN.", "The remaining notes are on the crystal's structure and ground state.", "r²SCAN puts Cu's and Ag's filled d levels too high, so such a compound's gap is typically 0.6 to 1.1 eV too narrow, and can close."], "caution": "Some of these results are doubtful; see the notes after them.", "structure": {"cell": {"a": 14.556, "b": 4.07, "c": 7.088, "beta": 117.98}, "sites": [["Y", "4i", 0.2496, 0, 0.255], ["Cu", "4i", 0.0642, 0, 0.4056], ["Se", "4i", 0.1267, 0, 0.7954], ["Se", "4i", 0.3805, 0, 0.7058]], "relaxed_in": "r²SCAN", "starting_structure": "a guess, made by putting other elements into another crystal's structure, and relaxing or resizing it with learned potentials"}, "values": {"host_band_gap_eV": 1.97, "stable_charges": [0, -1], "transition_levels": [{"charges": "0/-1", "above_valence_band_eV": 0.04, "below_conduction_band_eV": 1.93, "kind": "shallow acceptor"}]}, "ground_state": {"method": "r²SCAN", "program": "our DFT code", "energy_above_hull_meV_per_atom": 3, "magnetic_order": "none"}, "notes_on_the_results": {"notes": ["VASP then ran HSE06 on two of the defect's structures and on the perfect cell, with the atoms held. Those are the states that were stable in r²SCAN or might become so, and the hybrid hasn't tested any other charge. The valence-band top is the perfect cell's highest level, moved by r²SCAN's step from its k-point to the true top, and the gap of 2.0 eV is HSE06's by our DFT code.", "As the Fermi level rises through the gap, the defect's charge goes from 0 to −1. (0/−1) is shallow: no deeper state of its hole was found, and a hydrogen-like model with a calculated band mass of 0.57 free-electron masses binds it by roughly 0.039 eV. No positive state was found to be stable in the gap.", "Counting from the valence-band top, the study from r²SCAN's energies, in the same gap, has (0/−1) shallow, about 0.039 eV from the valence-band top by a hydrogen-like model.", "At a charge of −1, it has 6 Se at 2.69 to 2.89 Å and 3 Cu at 3.32 to 3.49 Å, where Y had 6 Se at 2.85 to 2.89 Å and 3 Cu at 3.34 Å.", "In HSE06 some of the charge is in a band at a charge of 0, so that state is left out.", "These further numbers aren't settled. A state at a charge of 0 isn't counted, since some of the charge is in a band. If it is counted, then by HSE06's own states, at 0 and −1, (0/−1) lies 0.07 eV above the valence-band top. The energy of so spread a hole depends on the cell. At its one k-point, the perfect crystal's highest filled level lies 0.22 eV below the valence-band top, and the hole gains up to 0.12 eV by exchange with itself."], "on_the_method": {"known_error": "Only two deep acceptors' levels were checked, which were 0.06 and 0.13 eV deeper than measured."}}, "run_times": {"this_property": ["Our DFT code, r²SCAN single point (8 atoms, 48 k-points): 8 s on 4 vCPUs (Intel Xeon).", "Our DFT code, HSE06 single point with band energies (8 atoms, 108 k-points, bands at 2 k-points): 66 s on 16 vCPUs (AMD EPYC).", "Our DFT code, r²SCAN single point with band energies (8 atoms, 108 k-points, bands at 4 k-points): 11 s on 4 vCPUs (Intel Xeon).", "Our DFT code, r²SCAN DFPT Γ-point phonons, permittivity and Born charges with their ground state (8 atoms, 135 k-points, further k-points of its own for the field's response): 59 s on 16 vCPUs (AMD EPYC).", "pydefect, finite-size charge corrections, 8 runs: 2 s each on 4 vCPUs, summing to 16 s.", "Its runs, timed or not, include those on the perfect crystal, and the semilocal search for the defect's structures."]}}